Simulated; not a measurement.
{"material": "amorphous SiO₂/largely crystalline HfO₂ with an oxide layer of 75% Ta and 25% Be", "family": "dipole layers between amorphous silica and largely crystalline hafnia", "design": {"dopant": "Ta", "codopant": "Be", "share": 25}, "added_cations_1e14_per_cm2": {"Be": 1.81, "Ta": 5.44}, "method": "Learned potentials made this structure. NEP89 quenched the two films, and PET-MAD relaxed them, and then, with every mass set to 25 u, melted the middle of the stack at 5000 K, held it at 3200 K for 4.5 ps, cooled it to 1400 K in 9 ps and then to 100 K, and relaxed it. r²SCAN at 500 eV (PAW, Γ point, dipole correction) then relaxed it for up to 12 steps, towards 0.12 eV/Å. Atoms tagged 0 stayed where the potentials put them, and those tagged 2 moved as one body. The undoped stacks' and crystalline oxides' values were calculated beforehand in the DFT code, with the same PAW files. A threshold shift is the vacuum step of a blank, which is the same stack with a layer of HfO₂, less this stack's.", "check_against_measurements": "This method missed its check: for six elements, differences between mean shifts were 0.32 V off, where 0.25 was allowed and predicting no change gives 0.44. That supports a large change's direction, and not its size. The other quantities are unchecked. No measured shift was compared for Be.", "limits": "There is no silicon channel, gate metal or fixed charge, and the layer was put at the interface by hand. The potentials have no explicit long-range electrostatics. PET-MAD's energies favour large dipoles more than r²SCAN's do, so it probably exaggerates differences between layers. The slab's free faces can set its gap. The melt's height is fixed by an assumed volume for each oxide, which the added thickness mostly repeats.", "note": "This is one small glass. Its step scatters from glass to glass by 0.6 to 1.2 V, depending on the layer, so only the mean of many is a prediction. A state's shares are as the DFT code divides it among the atoms, and another division would give other shares.", "zero_of_the_shifts": "The blank only adds HfO₂ to HfO₂, which should shift nothing, yet its vacuum step lies 0.26 ± 0.05 V from that of the stack with no layer, for an unknown cause. So the zero of these shifts is unsure by about that much, and those from the blank were mostly more negative than the measured ones. This layer's mean shift is negative from the blank and positive from the stack with no layer, so the calculation doesn't show which way it moves a threshold.", "threshold_shift_of_all_cells_V": {"mean": -0.051, "standard_error": 0.069, "cells": 128, "mean_from_the_stack_with_no_layer": 0.214}, "r2SCAN": {"vacuum_step_hafnia_less_silica_eV": -1.347, "slab_gap_eV": 3.642, "highest_filled_state_shares": {"O": 0.95, "Si": 0.01, "Hf": 0.02, "Ta": 0.0, "Be": 0.01}, "lowest_empty_state_shares": {"O": 0.45, "Si": 0.0, "Hf": 0.55, "Ta": 0.0, "Be": 0.0}, "threshold_shift_V": 0.292, "largest_force_left_eV_per_angstrom": 0.091, "dopants": {"Be": {"effective_coordination_number": 3.34, "oxygen_bond_angstrom": 1.575, "share_of_its_oxygens_on_Si": 0.57, "share_of_its_oxygens_on_Hf": 0.43}, "Ta": {"effective_coordination_number": 4.96, "oxygen_bond_angstrom": 1.931, "share_of_its_oxygens_on_Si": 0.09, "share_of_its_oxygens_on_Hf": 0.61}}, "Si_O_Si_bridges": 44, "oxygens_on_one_Si": 7, "O_O_bonds": 0}, "structure_from_the_learned_potentials": {"cell_angstrom": [10.5, 10.5, 29.0], "elements": "O Si O O O Si Si Si Si O O Si O O Si O O Si O O O Si O O O O O Si Si Si O O O O O Si O Si O Si O O O Si Si O O O Si Si O O Si O Si O O O O O O Si O O Si O O O O O O Si Hf O O Hf O Hf O Hf O O Hf O Hf O O O O O Hf Hf Hf O O Hf O O O Hf O Hf O Hf O O O O Hf Hf Hf Hf O Hf O O O Hf O O O O O Hf O Hf O O O O Hf O O O O Hf O O O O O Hf O O O O Ta Ta Ta O Be O O O O O Ta O O O Ta Ta O Be O O O O O", "tags": "0001011010000111101011011110001101000101110000011001111010000110010101112222112111222211111122212211222211112211122221122121221111122111212222111111111111111111111111111", "positions_angstrom": [[9.705, 2.914, 5.123], [5.353, 4.503, 6.534], [2.316, 9.972, 5.648], [6.06, 3.844, 10.48], [0.91, 6.389, 7.464], [9.264, 6.5, 11.928], [4.865, 0.146, 11.606], [0.956, 6.766, 5.864], [1.716, 7.183, 11.464], [6.154, 0.969, 7.729], [7.594, 1.298, 5.561], [10.492, 2.656, 8.273], [0.578, 3.699, 7.178], [7.365, 9.088, 9.451], [4.869, 2.75, 10.684], [1.561, 7.299, 9.844], [1.574, 10.175, 10.344], [9.18, 1.547, 5.9], [5.052, 10.154, 10.044], [6.654, 5.392, 6.154], [0.957, 3.757, 11.487], [1.989, 10.037, 11.905], [1.204, 1.643, 8.651], [0.856, 10.453, 12.973], [8.678, 6.25, 13.401], [5.496, 1.65, 11.692], [9.174, 5.107, 11.147], [7.882, 5.614, 7.16], [3.874, 9.891, 6.184], [2.011, 6.292, 8.649], [0.241, 7.091, 12.117], [6.413, 6.369, 9.778], [5.508, 2.968, 6.017], [2.565, 5.844, 11.767], [10.183, 0.298, 5.55], [0.75, 9.684, 6.113], [4.953, 0.424, 5.482], [7.524, 7.474, 9.372], [9.308, 1.839, 7.498], [2.316, 4.447, 10.964], [9.671, 10.308, 9.581], [3.565, 3.493, 11.258], [0.666, 5.363, 5.041], [6.073, 1.426, 6.164], [3.725, 6.947, 6.347], [9.153, 5.271, 6.315], [5.13, 4.514, 8.155], [2.199, 4.842, 9.368], [9.874, 3.626, 11.079], [10.303, 4.247, 5.857], [4.221, 5.457, 5.889], [9.863, 3.405, 9.489], [0.711, 0.1, 9.075], [8.357, 10.336, 11.841], [6.315, 4.802, 9.238], [3.804, 10.355, 7.748], [9.118, 2.463, 11.792], [2.442, 7.147, 5.411], [4.506, 8.368, 6.11], [0.769, 9.697, 7.746], [0.193, 8.203, 5.647], [5.634, 8.776, 13.96], [5.521, 9.558, 12.542], [7.91, 7.113, 7.81], [4.909, 0.551, 8.698], [2.403, 8.477, 12.097], [7.689, 4.542, 8.381], [4.433, 2.0, 9.308], [3.37, 6.848, 7.943], [3.329, 0.398, 12.042], [8.63, 7.625, 10.733], [8.54, 9.614, 10.478], [0.91, 6.592, 23.52], [0.902, 2.589, 21.952], [0.91, 5.115, 22.136], [4.408, 1.338, 23.533], [9.885, 9.584, 20.321], [5.684, 0.16, 16.88], [2.66, 5.441, 23.952], [0.876, 8.25, 19.641], [8.129, 7.899, 19.298], [4.883, 5.615, 16.928], [6.157, 4.001, 22.426], [6.16, 0.189, 23.959], [0.906, 1.334, 23.532], [7.906, 10.368, 22.138], [5.324, 9.738, 15.206], [2.748, 8.867, 20.372], [6.081, 9.238, 20.342], [0.885, 2.768, 19.098], [4.548, 4.693, 18.883], [7.446, 2.771, 19.233], [7.908, 6.59, 23.523], [4.405, 7.838, 21.945], [0.908, 10.37, 22.131], [9.843, 5.526, 15.203], [2.657, 2.631, 23.907], [7.903, 2.591, 21.947], [2.527, 5.156, 19.325], [8.62, 7.786, 17.318], [6.16, 7.88, 23.9], [7.907, 1.339, 23.531], [4.409, 10.366, 22.144], [2.658, 3.999, 22.431], [8.911, 1.268, 19.679], [5.008, 6.606, 19.507], [0.319, 2.56, 15.656], [9.323, 1.242, 14.023], [6.158, 9.252, 22.428], [9.657, 9.255, 22.417], [7.822, 9.981, 19.428], [2.718, 1.924, 18.205], [9.337, 4.231, 20.181], [4.409, 6.585, 23.528], [2.652, 7.883, 23.898], [9.65, 2.635, 23.909], [7.904, 7.84, 21.938], [0.646, 4.771, 18.878], [3.996, 1.097, 17.014], [9.659, 5.446, 23.95], [4.407, 5.114, 22.137], [6.049, 3.585, 17.861], [9.658, 7.886, 23.888], [6.949, 4.793, 16.508], [4.405, 2.587, 21.947], [2.657, 9.252, 22.423], [3.876, 2.867, 19.378], [10.31, 6.506, 19.755], [2.227, 7.843, 18.162], [1.636, 0.342, 19.093], [8.207, 6.002, 20.062], [9.659, 0.191, 23.948], [6.158, 5.439, 23.951], [0.066, 5.285, 17.066], [6.545, 1.002, 18.846], [0.321, 1.202, 20.201], [2.653, 0.189, 23.951], [6.404, 4.347, 20.246], [7.908, 5.118, 22.135], [0.91, 7.84, 21.934], [6.155, 2.632, 23.902], [9.656, 4.003, 22.432], [8.44, 3.966, 15.281], [2.488, 3.532, 16.928], [7.821, 5.735, 18.146], [1.61, 9.824, 15.68], [2.003, 3.493, 15.113], [1.402, 8.133, 16.462], [8.739, 2.018, 15.927], [9.807, 0.477, 16.298], [7.38, 6.682, 14.321], [10.401, 8.565, 17.853], [8.569, 2.952, 17.611], [6.994, 1.447, 15.912], [7.065, 8.119, 14.022], [2.586, 6.895, 15.684], [0.601, 0.743, 14.762], [2.227, 1.8, 14.344], [4.526, 7.551, 14.005], [4.805, 9.109, 18.031], [4.491, 8.349, 19.646], [4.293, 6.052, 15.13], [6.142, 5.549, 14.702], [8.901, 1.161, 12.515], [0.874, 4.752, 14.263], [8.007, 6.519, 15.859], [3.554, 4.486, 14.452], [7.591, 9.49, 17.448], [10.3, 7.517, 15.61]]}, "structure_after_r2SCAN": {"cell_angstrom": [10.5, 10.5, 29.0], "elements": "O Si O O O Si Si Si Si O O Si O O Si O O Si O O O Si O O O O O Si Si Si O O O O O Si O Si O Si O O O Si Si O O O Si Si O O Si O Si O O O O O O Si O O Si O O O O O O Si Hf O O Hf O Hf O Hf O O Hf O Hf O O O O O Hf Hf Hf O O Hf O O O Hf O Hf O Hf O O O O Hf Hf Hf Hf O Hf O O O Hf O O O O O Hf O Hf O O O O Hf O O O O Hf O O O O O Hf O O O O Ta Ta Ta O Be O O O O O Ta O O O Ta Ta O Be O O O O O", "tags": "0001011010000111101011011110001101000101110000011001111010000110010101112222112111222211111122212211222211112211122221122121221111122111212222111111111111111111111111111", "positions_angstrom": [[9.705, 2.914, 5.123], [5.353, 4.503, 6.534], [2.316, 9.972, 5.648], [6.081, 3.845, 10.472], [0.91, 6.389, 7.464], [9.329, 6.546, 11.905], [4.937, 0.138, 11.587], [0.956, 6.766, 5.864], [1.745, 7.195, 11.454], [6.154, 0.969, 7.729], [7.594, 1.298, 5.561], [10.492, 2.656, 8.273], [0.578, 3.699, 7.178], [7.412, 9.113, 9.423], [4.898, 2.746, 10.683], [1.554, 7.292, 9.84], [1.722, 10.164, 10.276], [9.18, 1.547, 5.9], [5.091, 10.145, 10.025], [6.654, 5.392, 6.154], [0.996, 3.684, 11.453], [2.078, 10.023, 11.854], [1.204, 1.643, 8.651], [0.897, 10.433, 12.87], [8.729, 6.227, 13.352], [5.551, 1.646, 11.675], [9.324, 5.183, 11.074], [7.882, 5.614, 7.16], [3.874, 9.891, 6.184], [2.011, 6.292, 8.649], [0.274, 7.198, 12.128], [6.44, 6.381, 9.782], [5.508, 2.968, 6.017], [2.538, 5.826, 11.762], [10.183, 0.298, 5.55], [0.75, 9.684, 6.113], [4.953, 0.424, 5.482], [7.541, 7.495, 9.366], [9.308, 1.839, 7.498], [2.334, 4.429, 10.947], [9.763, 10.282, 9.656], [3.602, 3.506, 11.254], [0.666, 5.363, 5.041], [6.073, 1.426, 6.164], [3.725, 6.947, 6.347], [9.153, 5.271, 6.315], [5.13, 4.514, 8.155], [2.206, 4.838, 9.357], [9.902, 3.647, 11.071], [10.303, 4.247, 5.857], [4.221, 5.457, 5.889], [9.842, 3.373, 9.493], [0.769, 0.093, 9.078], [8.316, 10.412, 11.802], [6.318, 4.812, 9.236], [3.804, 10.355, 7.748], [9.081, 2.563, 11.838], [2.442, 7.147, 5.411], [4.506, 8.368, 6.11], [0.769, 9.697, 7.746], [0.193, 8.203, 5.647], [5.728, 8.781, 13.914], [5.613, 9.532, 12.482], [7.91, 7.113, 7.81], [4.909, 0.551, 8.698], [2.5, 8.464, 12.055], [7.689, 4.542, 8.381], [4.436, 1.993, 9.318], [3.37, 6.848, 7.943], [3.409, 0.384, 12.045], [8.649, 7.664, 10.736], [8.565, 9.625, 10.485], [0.981, 6.732, 23.42], [0.972, 2.73, 21.852], [0.98, 5.255, 22.036], [4.479, 1.478, 23.433], [9.949, 9.671, 20.221], [5.764, 0.229, 16.798], [2.73, 5.582, 23.853], [0.954, 8.354, 19.542], [8.2, 7.971, 19.182], [4.952, 5.622, 16.847], [6.228, 4.141, 22.326], [6.231, 0.33, 23.859], [0.977, 1.475, 23.432], [7.977, 10.509, 22.038], [5.425, 9.772, 15.137], [2.825, 8.991, 20.273], [6.155, 9.331, 20.251], [0.956, 2.86, 19.001], [4.644, 4.746, 18.822], [7.524, 2.826, 19.175], [7.979, 6.731, 23.423], [4.475, 7.979, 21.845], [0.979, 10.51, 22.031], [9.937, 5.544, 15.147], [2.727, 2.772, 23.807], [7.974, 2.731, 21.847], [2.609, 5.192, 19.334], [8.69, 7.853, 17.207], [6.231, 8.021, 23.8], [7.978, 1.48, 23.431], [4.48, 10.506, 22.044], [2.729, 4.14, 22.331], [8.977, 1.354, 19.627], [5.082, 6.683, 19.42], [0.407, 2.573, 15.545], [9.373, 1.228, 13.973], [6.228, 9.393, 22.328], [9.728, 9.396, 22.317], [7.902, 10.047, 19.338], [2.78, 1.987, 18.09], [9.419, 4.331, 20.105], [4.479, 6.726, 23.428], [2.722, 8.024, 23.798], [9.721, 2.776, 23.809], [7.974, 7.981, 21.838], [0.729, 4.868, 18.845], [4.069, 1.149, 16.914], [9.73, 5.586, 23.85], [4.478, 5.255, 22.037], [6.133, 3.628, 17.801], [9.729, 8.026, 23.788], [7.028, 4.808, 16.432], [4.475, 2.727, 21.848], [2.727, 9.392, 22.323], [3.946, 2.914, 19.257], [10.383, 6.607, 19.677], [2.299, 7.882, 18.087], [1.677, 0.417, 18.99], [8.274, 6.094, 19.961], [9.73, 0.332, 23.848], [6.229, 5.58, 23.851], [0.174, 5.352, 17.013], [6.628, 1.06, 18.764], [0.396, 1.309, 20.104], [2.724, 0.329, 23.852], [6.463, 4.438, 20.166], [7.978, 5.258, 22.035], [0.981, 7.98, 21.834], [6.226, 2.772, 23.802], [9.727, 4.143, 22.332], [8.548, 3.985, 15.233], [2.574, 3.568, 16.788], [7.899, 5.762, 18.071], [1.691, 9.802, 15.55], [2.095, 3.489, 14.98], [1.478, 8.131, 16.368], [8.841, 2.041, 15.877], [9.925, 0.508, 16.252], [7.453, 6.677, 14.274], [10.48, 8.602, 17.742], [8.653, 2.97, 17.554], [7.082, 1.508, 15.834], [7.157, 8.123, 13.985], [2.663, 6.872, 15.617], [0.672, 0.737, 14.666], [2.279, 1.784, 14.212], [4.612, 7.566, 13.966], [4.899, 9.186, 17.958], [4.564, 8.429, 19.569], [4.365, 6.037, 15.045], [6.228, 5.555, 14.631], [8.887, 1.212, 12.486], [0.956, 4.776, 14.187], [8.087, 6.526, 15.799], [3.648, 4.48, 14.32], [7.684, 9.565, 17.348], [10.367, 7.543, 15.511]]}, "run_times": ["melt and quench of 2 cells with the learned potential PET-MAD, 64 runs (169 atoms): 2,091 to 5,476 s each on 4 vCPUs (AMD EPYC, Intel Xeon).", "r²SCAN relaxation, 128 runs (169 atoms): 141 to 1,250 s each on 16 vCPUs (AMD EPYC, Intel Xeon).", "HSE06 single point, 4 runs (169 atoms): 439 to 1,078 s each on 16 vCPUs (AMD EPYC, Intel Xeon)."]}